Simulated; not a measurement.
{"formula": "Th3PN3", "space_group": "R-3", "property": "elastic stiffness", "method": {"name": "r²SCAN, from the stresses under strains of about 1% with the atoms relaxed, at 0 K", "program": "dft", "known_error": "In our tests of r²SCAN on semiconductors and insulators without moments, the bulk modulus was typically 6% from the measured one (167 crystals), and the shear modulus 4%, mostly too high (57)."}, "notes": ["The constants are the independent ones, in Voigt's notation, with x along a and y in the plane of a and b.", "The first three moduli are a polycrystal's, as Hill's means of Reuss's and Voigt's bounds, and they give the sound speeds and the Debye temperature. The hydrostatic bulk modulus is a single crystal's, in the limit of zero pressure. The minimum conductivity is Cahill's estimate of what vibrations alone would carry in the same solid fully disordered, at high temperature, and isn't the crystal's.", "An elastically stable crystal can still have unstable vibrations.", "The values leave out spin–orbit coupling."], "values": {"bulk_modulus_GPa": 108, "shear_modulus_GPa": 51.7, "young_modulus_GPa": 134, "poisson_ratio": 0.29, "elastically_stable": true, "elastic_constants_GPa": {"C11": 188, "C12": 98.6, "C13": 69.2, "C33": 144, "C44": 62.8, "C14": 0.9, "C15": -7.0}, "density_g_per_cm3": 8.62, "hydrostatic_bulk_modulus_GPa": 106, "bulk_modulus_bounds_GPa": [106, 110], "shear_modulus_bounds_GPa": [50.5, 52.9], "universal_anisotropy_index": 0.27, "bulk_over_shear_modulus": 2.1, "young_moduli_along_x_y_z_GPa": [125, 125, 110], "linear_compressibilities_along_x_y_z_per_TPa": [2.36, 2.36, 4.7], "longitudinal_sound_speed_km_per_s": 4.53, "transverse_sound_speed_km_per_s": 2.45, "mean_sound_speed_km_per_s": 2.73, "debye_temperature_K": 294, "minimum_lattice_thermal_conductivity_W_per_m_K": 0.69}, "structure": {"cell": {"a": 6.986, "c": 21.035}, "sites": [["Th", "18f", 0.0036, 0.3545, 0.4028], ["P", "6c", 0, 0, 0.1668], ["N", "18f", 0.0087, 0.3213, 0.6231]], "relaxed_in": "r²SCAN", "starting_structure": "a calculated one from the Alexandria database"}, "ground_state": {"method": "r²SCAN", "program": "dft", "energy_above_hull_meV_per_atom": 22, "magnetic_order": "none"}, "notes_on_the_results": {"notes": ["The remaining notes are on the crystal's structure and ground state.", "At its size, the gap in r²SCAN is typically 20 to 40% too narrow, by our tests, and can be under half the real one."]}, "run_times": {"this_property": ["r²SCAN relaxation in a fixed cell for the elastic constants, 4 runs (14 atoms, 200 k-points): from 81 s (4 steps) to 1.9 min (5 steps) on 16 vCPUs (Intel Xeon), summing to 6.4 min.", "r²SCAN relaxation in a fixed cell for the elastic constants (14 atoms, 200 k-points, 3 steps): 3 s on one H100 GPU.", "Together these used 1.7 vCPU-hours and 3 s of an H100."]}}